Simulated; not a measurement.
{"formula": "HfTiRuIr", "space_group": "F-43m", "property": "optical response and colour of a metal", "method": {"name": "r²SCAN", "program": "dft", "known_error": "In our tests on 21 metals, its reflectance near 633 nm missed the measured one by 4 percentage points in the median, but by 19 to 28 in copper, TiN and AuAl₂, and in an earlier test by 38 in VN."}, "notes": ["The spectrum is that of independent particles, without local fields or spin–orbit coupling. The free electrons' damping isn't calculated, but taken as 0.1 eV. The transitions between bands are smeared by 0.1 eV, and their lifetimes, which would smooth peaks and dips, are left out.", "A reflectance is a flat surface's at normal incidence, and the colour is that of its mirror reflection in daylight. They and ε are means over polarisations. The film is free-standing and has that mean ε, and the sunlight is AM1.5G. The sphere is far smaller than the wavelength, and a value for a range is a mean over photon energy.", "These are the figures of the magnetic order that is given, and can change much with that order. The plasma energy and colour can be far off if the moments are false.", "The lowest plasmon is taken as the first energy at which ε₁ rises through zero with an ε₂ under 2, or under 5 if that zero is sharp. The strongest peak of energy loss can lie far higher. Over 8 eV ε₁ often grazes zero, so the plasmon can be many eV wide, and another zero could have counted. Its energy hasn't been tested against measurement.", "The remaining notes are on the crystal's structure and ground state.", "The magnetic orders were compared without spin–orbit coupling, which is strong on Ru, and can change which is lowest."], "caution": "The crystal's structure or ground state is in some doubt; see the notes after the results.", "values": {"unscreened_plasma_energy_of_free_electrons_eV": 4.82, "lowest_plasmon_eV": 14.34, "interband_onset_eV": null, "reflectance_percent": {"450 nm": 50, "550 nm": 49, "633 nm": 48, "650 nm": 47}, "permittivity_at_633_nm": {"ε1": 11, "ε2": 19}, "interband_ε2": {"0.5 eV": 62, "0.75 eV": 27, "1 eV": 18, "1.25 eV": 16, "1.5 eV": 15, "2 eV": 19, "3 eV": 21, "5 eV": 14}, "colour_CIELAB": {"L*": 75, "a*": 0, "b*": -1, "C*": 1}, "sunlight_absorbed_by_an_opaque_piece_percent": 46, "daylight_through_a_10_nm_film_percent": 22, "absorption_of_a_small_sphere_in_water_um2_per_um3": {"400 to 700 nm": 9.3, "700 to 1350 nm": 6.8}, "mean_interband_ε2_from_800_to_2500_nm": 24}, "structure": {"cell": {"a": 6.34}, "sites": [["Hf", "4a", 0, 0, 0], ["Ti", "4b", 0.5, 0.5, 0.5], ["Ru", "4c", 0.25, 0.25, 0.25], ["Ir", "4d", 0.75, 0.75, 0.75]], "relaxed_in": "r²SCAN", "starting_structure": "a calculated one from the Alexandria database"}, "ground_state": {"method": "r²SCAN", "program": "dft", "energy_above_hull_meV_per_atom": 99, "magnetic_order": "ferromagnetic", "kind_of_order_is_decided_in_this_method": false}, "notes_on_the_results": {"notes": ["The mean ε₁ first rises through zero at 1.30 eV, but with an ε₂ of 17 that is too damped to count as a plasmon. The lowest zero that is sharp, or has little loss, is the plasmon at 14.34 eV.", "Up to 8 eV, the mean ε₂ of the transitions between bands has local peaks of 24 at 3.3 eV and 16 at 5.4 eV. It is already over 1 at 0.3 eV, the lowest energy that is looked at, so no onset is given. A clear window, in which it stays under 1 just above the plasmon, is looked for only where the plasmon lies under 5 eV.", "The absorption of a small sphere of it in water has no strong, clear peak between 0.5 and 5 eV, but rises to 36 μm² per μm³ by 5 eV. The sphere's plasmon needs ε₁ near −3.5 and a small ε₂.", "The remaining notes are on the crystal's structure and ground state.", "The magnetic order is undecided, since the lowest states are too close to rank with confidence. DFT often gives a metal weak moments that the real one lacks, so this one's may not be real."]}, "run_times": {"this_property": ["r²SCAN single point with independent-particle optics (4 atoms, 3,456 k-points, 78 bands, k·p interpolation between the k-points, spin-polarised): 1.7 min on 4 vCPUs (AMD EPYC)."]}}